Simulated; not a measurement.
{"formula": "Ta2Si", "space_group": "Pnma", "property": "plasma frequency and Fermi velocity", "method": {"name": "r²SCAN", "program": "The DFT code and BoltzTraP2 26.3.1", "known_error": "In our tests on 28 metals, its plasma frequencies missed the measured ones by 13% in the median and were mostly too high, most of all in the magnets Fe and FeSn, at 1.7 and 2.6 times the measured."}, "notes": ["BoltzTraP2 interpolated the bands from 1218 irreducible k-points. The sums over the Fermi surface are at 300 K, without spin–orbit coupling. The plasma frequency is Drude's, unscreened. All electrons are taken to have one mean free path λ, which isn't calculated. Correlations that make electrons heavier are left out."], "caution": "The crystal's structure or ground state is in some doubt; see the notes after the results.", "values": {"plasma_frequency_eV": 3.52, "rms_fermi_velocity_1e5_m_per_s": 5.03, "resistivity_times_mean_free_path_1e-16_ohm_m2": 20.9, "lowest_plasma_frequency_eV": 2.97, "highest_plasma_frequency_eV": 3.84, "resistivity_times_mean_free_path_along_best_axis_1e-16_ohm_m2": 17.4, "resistivity_times_mean_free_path_along_worst_axis_1e-16_ohm_m2": 28.4}, "structure": {"cell": {"a": 6.729, "b": 3.488, "c": 8.297}, "sites": [["Ta", "4c", 0.039, 0.25, 0.1689], ["Ta", "4c", 0.1404, 0.25, 0.5628], ["Si", "4c", 0.2528, 0.25, 0.8582]], "relaxed_in": "r²SCAN", "starting_structure": "a calculated one from the Open Quantum Materials Database"}, "ground_state": {"method": "r²SCAN", "program": "dft", "energy_above_hull_meV_per_atom": 29, "magnetic_order": "none"}, "notes_on_the_results": {"notes": ["The plasma frequency is 3.84 eV along a, 3.68 along c and 2.97 along b, with a root mean square of 3.52. On their own k-mesh, these sums have 0.30 states per eV and atom at the Fermi level.", "The resistivity times λ is 17.4 × 10⁻¹⁶ Ω m² along a, 19.8 along c and 28.4 along b, with a harmonic mean of 20.9.", "The remaining notes are on the crystal's structure and ground state.", "The crystal lies 29 meV per atom above another structure of this formula, one from the Materials Project in space group I4/mcm."]}, "run_times": {"this_property": ["r²SCAN single point with band energies, 7 runs (12 atoms, 240 k-points): from 7 s (bands at 75 k-points) to 32 s (bands at 1,218 k-points) on 16 vCPUs (AMD EPYC), summing to 1.8 min.", "BoltzTraP2, band interpolation and Boltzmann transport, 4 runs (12 atoms): from 3 s (7 bands, 75 irreducible k-points) to 9 s (8 bands, 1,218 irreducible k-points) on 4 vCPUs (AMD EPYC), summing to 19 s.", "Together these used 30 vCPU-minutes."]}}